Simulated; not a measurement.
{"series": "Wet etching of InF₂(H₂O)–NHIn(OH)₂(H₂O), with 3 further water molecules", "what_changes": "the etchant", "about": "These values are gathered from the members' own records, and the series may have further members that aren't given here. A pair of members is compared in the methods that have both. The methods disagree on it if two put it in opposite orders, each by more than any stated margin, and it's otherwise too close to tell if one is within that margin. Signs are counted likewise. A percentage is null where the mean size is within the margin. Agreement between methods doesn't show that they're right.", "quantities": [{"quantity": "the free-energy barrier at 25 °C, in kJ/mol, as the largest rise from the separate reactants, their complex or an intermediate", "methods_and_checks": ["Each cluster is a free molecule, whose name gives the bond that breaks after a dash, or as atoms 1 and 2 of its SMILES, and one step's rate isn't a film's etch rate. The functionals' values are def2-TZVPD single points by PySCF 2.15.1, in SMD water unless another continuum is named, on B3LYP-D4's structures, which a learned potential proposed, and with B3LYP-D4's vibrations. Any CCSD(T) is Psi4 1.11's DLPNO, with MP2's correction to the basis limit and ωB97M-V's solvation. The separate reactants are the cluster alone, and the etchant with its waters, each at 1 mol/L but for water, which is pure. Every method's barrier is along the path whose top is the lowest found by ωB97M-V, though it may start from a minimum beside that path, and every method's highest free energy is on that same path, which needn't be the lowest by the other methods. These calculations missed their check against measurements. ωB97M-V's barriers are 13 kJ/mol (17%) off on average for molecules in water, and order 49 of 53 clearly different pairs rightly, but its differences are about as far off as the measured ones are large. Against films' etch rates it's 27 kJ/mol (30%) off for Si, Ge and their compounds, and 44 (54%) too low for metals' oxides. It orders only 24 of 35 clear pairs of films rightly, and wrongly makes nitride faster than silica in dilute HF, and Ge slower than Si in H₂O₂.", "A metal starts with at most four neighbours here, fewer than it has in many solids, and so may react far more easily than its film. Its levels include its uptake of water, which is taken to be fast, so they aren't like for like with a nonmetal's. It can take up only the case's own few waters, which it shares with any second metal, so it may still have too few.", {"for": ["OH⁻", "H₃O⁺ (hydrolysis)"], "about": "Water's own path also runs in such a bath, so a barrier above water's doesn't mean that this etchant slows the step."}, {"for": ["HF with H₃O⁺", "HCl"], "about": "The etchant's parts start together, and the cost of bringing them together from a dilute bath is left out."}], "members": [{"member": "water", "note": "Hydrolysis. The cluster's form has NH₂(In)(In) and OH(In) in place of the named form's NH(In)(In) and OH₂(In), since none was found that is clearly lower by ωB97M-V.", "ωB97M-V": 68.7, "PBE0-D3(BJ)": 62.5, "r²SCAN-D4": 62.9, "LC-ωPBE-D3(BJ)": 69.6, "ωB97M-V in C-PCM": 70.6}, {"member": "OH⁻", "note": "Hydrolysis. The cluster's form has NH₂(In)(In) and OH(In) in place of the named form's NH(In)(In) and OH₂(In), since none was found that is clearly lower by ωB97M-V.", "ωB97M-V": 62.9, "PBE0-D3(BJ)": 63.3, "r²SCAN-D4": 58.5, "LC-ωPBE-D3(BJ)": 66.0, "ωB97M-V in C-PCM": 53.5}, {"member": "H₃O⁺ (hydrolysis)", "note": "Hydrolysis. The cluster's form has NH₂(In)(In) and OH(In) in place of the named form's NH(In)(In) and OH₂(In), since none was found that is clearly lower by ωB97M-V.", "ωB97M-V": 76.7, "PBE0-D3(BJ)": 78.6, "r²SCAN-D4": 72.3, "LC-ωPBE-D3(BJ)": 77.8, "ωB97M-V in C-PCM": 70.1}, {"member": "HF", "note": "Binding first. The cluster's form has NH₂(In)(In) and OH(In) in place of the named form's NH(In)(In) and OH₂(In), since none was found that is clearly lower by ωB97M-V.", "ωB97M-V": 76.9, "PBE0-D3(BJ)": 70.6, "r²SCAN-D4": 70.3, "LC-ωPBE-D3(BJ)": 78.1, "ωB97M-V in C-PCM": 80.0}, {"member": "F⁻", "note": "Binding first. The cluster's form has NH₂(In)(In) and OH(In) in place of the named form's NH(In)(In) and OH₂(In), since none was found that is clearly lower by ωB97M-V.", "ωB97M-V": 76.7, "PBE0-D3(BJ)": 74.2, "r²SCAN-D4": 74.3, "LC-ωPBE-D3(BJ)": 79.6, "ωB97M-V in C-PCM": 78.8}, {"member": "HF₂⁻", "note": "Binding first. The cluster's form has NH₂(In)(In) and OH(In) in place of the named form's NH(In)(In) and OH₂(In), since none was found that is clearly lower by ωB97M-V.", "ωB97M-V": 74.5, "PBE0-D3(BJ)": 66.9, "r²SCAN-D4": 68.6, "LC-ωPBE-D3(BJ)": 74.2, "ωB97M-V in C-PCM": 74.4}, {"member": "HF with H₃O⁺", "note": "Binding first. Its zero leaves out the coming together of HF and H₃O⁺ from a dilute bath, whose free energy is +21 kJ/mol by ωB97M-V at 1 mol/L, from three waters round each. The cluster's form has NH₂(In)(In) and OH(In) in place of the named form's NH(In)(In) and OH₂(In), since none was found that is clearly lower by ωB97M-V.", "ωB97M-V": 84.2, "PBE0-D3(BJ)": 78.3, "r²SCAN-D4": 77.9, "LC-ωPBE-D3(BJ)": 84.1, "ωB97M-V in C-PCM": 88.0}, {"member": "H₃PO₄", "note": "Binding first. The cluster's form has NH₂(In)(In) and OH(In) in place of the named form's NH(In)(In) and OH₂(In), since none was found that is clearly lower by ωB97M-V.", "ωB97M-V": 85.9, "PBE0-D3(BJ)": 74.2, "r²SCAN-D4": 81.7, "LC-ωPBE-D3(BJ)": 83.9, "ωB97M-V in C-PCM": 95.8}, {"member": "HCl", "note": "Binding first. Its zero leaves out the coming together of Cl⁻ and H₃O⁺ from a dilute bath, whose free energy is +22 kJ/mol by ωB97M-V at 1 mol/L, from three waters round each. The cluster's form has NH₂(In)(In) and OH(In) in place of the named form's NH(In)(In) and OH₂(In), since none was found that is clearly lower by ωB97M-V.", "ωB97M-V": 75.6, "PBE0-D3(BJ)": 69.1, "r²SCAN-D4": 68.4, "LC-ωPBE-D3(BJ)": 76.5, "ωB97M-V in C-PCM": 80.3}, {"member": "H₂O₂, keeping its O–O bond", "note": "Binding first. The cluster's form has NH₂(In)(In) and OH(In) in place of the named form's NH(In)(In) and OH₂(In), since none was found that is clearly lower by ωB97M-V.", "ωB97M-V": 71.2, "PBE0-D3(BJ)": 65.1, "r²SCAN-D4": 64.0, "LC-ωPBE-D3(BJ)": 72.2, "ωB97M-V in C-PCM": 71.3}], "agreement": {"margin": 4.0, "all methods": {"on_each_member's_sign": {"agree": 10, "disagree": 0}, "on_each_pair's_order": {"agree": 20, "disagree": 6, "too_close_to_tell": 19}}, "PBE0-D3(BJ) against ωB97M-V": {"on_each_member's_sign": {"agree": 10, "disagree": 0}, "on_each_pair's_order": {"agree": 24, "disagree": 1, "too_close_to_tell": 20}, "mean_difference": -5.05, "mean_absolute_difference_as_percent_of_the_mean_size": 7.3, "mean_absolute_difference_in_changes_between_members_as_percent_of_their_mean_size": 56.8}, "r²SCAN-D4 against ωB97M-V": {"on_each_member's_sign": {"agree": 10, "disagree": 0}, "on_each_pair's_order": {"agree": 31, "disagree": 0, "too_close_to_tell": 14}, "mean_difference": -5.44, "mean_absolute_difference_as_percent_of_the_mean_size": 7.2, "mean_absolute_difference_in_changes_between_members_as_percent_of_their_mean_size": 23.0}, "LC-ωPBE-D3(BJ) against ωB97M-V": {"on_each_member's_sign": {"agree": 10, "disagree": 0}, "on_each_pair's_order": {"agree": 31, "disagree": 0, "too_close_to_tell": 14}, "mean_difference": 0.87, "mean_absolute_difference_as_percent_of_the_mean_size": 1.8, "mean_absolute_difference_in_changes_between_members_as_percent_of_their_mean_size": 21.5}, "ωB97M-V in C-PCM against ωB97M-V": {"on_each_member's_sign": {"agree": 10, "disagree": 0}, "on_each_pair's_order": {"agree": 29, "disagree": 0, "too_close_to_tell": 16}, "mean_difference": 0.95, "mean_absolute_difference_as_percent_of_the_mean_size": 5.5, "mean_absolute_difference_in_changes_between_members_as_percent_of_their_mean_size": 80.0}}}, {"quantity": "the path's highest free energy above the separate reactants at 25 °C, in kJ/mol", "methods_and_checks": ["Each cluster is a free molecule, whose name gives the bond that breaks after a dash, or as atoms 1 and 2 of its SMILES, and one step's rate isn't a film's etch rate. The functionals' values are def2-TZVPD single points by PySCF 2.15.1, in SMD water unless another continuum is named, on B3LYP-D4's structures, which a learned potential proposed, and with B3LYP-D4's vibrations. Any CCSD(T) is Psi4 1.11's DLPNO, with MP2's correction to the basis limit and ωB97M-V's solvation. The separate reactants are the cluster alone, and the etchant with its waters, each at 1 mol/L but for water, which is pure. Every method's barrier is along the path whose top is the lowest found by ωB97M-V, though it may start from a minimum beside that path, and every method's highest free energy is on that same path, which needn't be the lowest by the other methods. These calculations missed their check against measurements. ωB97M-V's barriers are 13 kJ/mol (17%) off on average for molecules in water, and order 49 of 53 clearly different pairs rightly, but its differences are about as far off as the measured ones are large. Against films' etch rates it's 27 kJ/mol (30%) off for Si, Ge and their compounds, and 44 (54%) too low for metals' oxides. It orders only 24 of 35 clear pairs of films rightly, and wrongly makes nitride faster than silica in dilute HF, and Ge slower than Si in H₂O₂.", "A metal starts with at most four neighbours here, fewer than it has in many solids, and so may react far more easily than its film. Its levels include its uptake of water, which is taken to be fast, so they aren't like for like with a nonmetal's. It can take up only the case's own few waters, which it shares with any second metal, so it may still have too few.", {"for": ["OH⁻", "H₃O⁺ (hydrolysis)"], "about": "Water's own path also runs in such a bath, so a barrier above water's doesn't mean that this etchant slows the step."}, {"for": ["HF with H₃O⁺", "HCl"], "about": "The etchant's parts start together, and the cost of bringing them together from a dilute bath is left out."}], "members": [{"member": "water", "ωB97M-V": 12.5, "PBE0-D3(BJ)": 20.7, "r²SCAN-D4": -6.4, "LC-ωPBE-D3(BJ)": 22.6, "ωB97M-V in C-PCM": -9.0}, {"member": "OH⁻", "ωB97M-V": -13.0, "PBE0-D3(BJ)": 3.0, "r²SCAN-D4": -23.7, "LC-ωPBE-D3(BJ)": 4.3, "ωB97M-V in C-PCM": -52.1}, {"member": "H₃O⁺ (hydrolysis)", "ωB97M-V": -6.0, "PBE0-D3(BJ)": 14.2, "r²SCAN-D4": -15.6, "LC-ωPBE-D3(BJ)": 9.4, "ωB97M-V in C-PCM": -30.5}, {"member": "HF", "ωB97M-V": -9.3, "PBE0-D3(BJ)": 3.9, "r²SCAN-D4": -23.3, "LC-ωPBE-D3(BJ)": 3.1, "ωB97M-V in C-PCM": -27.7}, {"member": "F⁻", "ωB97M-V": 25.4, "PBE0-D3(BJ)": 39.8, "r²SCAN-D4": 9.4, "LC-ωPBE-D3(BJ)": 42.7, "ωB97M-V in C-PCM": -13.3}, {"member": "HF₂⁻", "ωB97M-V": 1.5, "PBE0-D3(BJ)": 12.4, "r²SCAN-D4": -18.2, "LC-ωPBE-D3(BJ)": 16.4, "ωB97M-V in C-PCM": -34.3}, {"member": "HF with H₃O⁺", "ωB97M-V": -58.6, "PBE0-D3(BJ)": -29.8, "r²SCAN-D4": -61.7, "LC-ωPBE-D3(BJ)": -36.9, "ωB97M-V in C-PCM": -75.3}, {"member": "H₃PO₄", "ωB97M-V": -28.0, "PBE0-D3(BJ)": -18.8, "r²SCAN-D4": -41.5, "LC-ωPBE-D3(BJ)": -16.6, "ωB97M-V in C-PCM": -35.2}, {"member": "HCl", "ωB97M-V": -51.9, "PBE0-D3(BJ)": -36.6, "r²SCAN-D4": -59.2, "LC-ωPBE-D3(BJ)": -37.6, "ωB97M-V in C-PCM": -75.2}, {"member": "H₂O₂, keeping its O–O bond", "ωB97M-V": 18.9, "PBE0-D3(BJ)": 26.8, "r²SCAN-D4": -3.3, "LC-ωPBE-D3(BJ)": 30.9, "ωB97M-V in C-PCM": -1.6}], "agreement": {"margin": 4.0, "all methods": {"on_each_member's_sign": {"agree": 3, "disagree": 5, "too_close_to_tell": 2}, "on_each_pair's_order": {"agree": 35, "disagree": 5, "too_close_to_tell": 5}}, "PBE0-D3(BJ) against ωB97M-V": {"on_each_member's_sign": {"agree": 6, "disagree": 1, "too_close_to_tell": 3}, "on_each_pair's_order": {"agree": 41, "disagree": 1, "too_close_to_tell": 3}, "mean_difference": 14.4, "mean_absolute_difference_as_percent_of_the_mean_size": 64.0, "mean_absolute_difference_in_changes_between_members_as_percent_of_their_mean_size": 21.4}, "r²SCAN-D4 against ωB97M-V": {"on_each_member's_sign": {"agree": 7, "disagree": 1, "too_close_to_tell": 2}, "on_each_pair's_order": {"agree": 40, "disagree": 0, "too_close_to_tell": 5}, "mean_difference": -13.5, "mean_absolute_difference_as_percent_of_the_mean_size": 60.0, "mean_absolute_difference_in_changes_between_members_as_percent_of_their_mean_size": 21.4}, "LC-ωPBE-D3(BJ) against ωB97M-V": {"on_each_member's_sign": {"agree": 6, "disagree": 2, "too_close_to_tell": 2}, "on_each_pair's_order": {"agree": 42, "disagree": 0, "too_close_to_tell": 3}, "mean_difference": 14.7, "mean_absolute_difference_as_percent_of_the_mean_size": 65.2, "mean_absolute_difference_in_changes_between_members_as_percent_of_their_mean_size": 12.1}, "ωB97M-V in C-PCM against ωB97M-V": {"on_each_member's_sign": {"agree": 6, "disagree": 2, "too_close_to_tell": 2}, "on_each_pair's_order": {"agree": 36, "disagree": 4, "too_close_to_tell": 5}, "mean_difference": -24.6, "mean_absolute_difference_as_percent_of_the_mean_size": 109.2, "mean_absolute_difference_in_changes_between_members_as_percent_of_their_mean_size": 36.1}}}, {"quantity": "the free energy of the whole reaction with the neutral reagent, between separate molecules with no explicit water at 25 °C, in kJ/mol", "methods_and_checks": ["Each cluster is a free molecule, whose name gives the bond that breaks after a dash, or as atoms 1 and 2 of its SMILES, and one step's rate isn't a film's etch rate. The functionals' values are def2-TZVPD single points by PySCF 2.15.1, in SMD water unless another continuum is named, on B3LYP-D4's structures, which a learned potential proposed, and with B3LYP-D4's vibrations. Any CCSD(T) is Psi4 1.11's DLPNO, with MP2's correction to the basis limit and ωB97M-V's solvation. The separate reactants are the cluster alone, and the etchant with its waters, each at 1 mol/L but for water, which is pure.", "Against eight measured equilibria, ωB97M-V's net reactions are 28 kJ/mol (109%) too favourable for the four in which HF replaces a borate's OH, and 6 (47%) off on average for the rest.", {"for": ["HF"], "about": "Against the NBS tables (Wagman et al., J. Phys. Chem. Ref. Data 11, Suppl. 2, 1982), ωB97M-V in SMD hydrates a lone HF 14 kJ/mol (43%) too weakly, and a water 4 kJ/mol (16%) too strongly, which by itself makes the side with HF too high."}], "members": [{"member": "water", "note": "The form of [OH][In]([OH])(<-[OH2])[NH][In](<-[OH2])([F])[F] that is used has NH₂(In)(In) and OH(In) in place of the named form's NH(In)(In) and OH₂(In), since none was found that is clearly lower by ωB97M-V. The form of [NH2][In]([OH])([OH])<-[OH2] that is used has NH₃(In) and OH(In) in place of the named form's NH₂(In) and OH₂(In), since none was found that is clearly lower by ωB97M-V.", "ωB97M-V": 11.2, "PBE0-D3(BJ)": 18.1, "r²SCAN-D4": 12.3, "LC-ωPBE-D3(BJ)": 14.4, "CCSD(T)": 10.3, "ωB97M-V in C-PCM": 14.7}, {"member": "HF", "note": "The form of [OH][In]([OH])(<-[OH2])[NH][In](<-[OH2])([F])[F] that is used has NH₂(In)(In) and OH(In) in place of the named form's NH(In)(In) and OH₂(In), since none was found that is clearly lower by ωB97M-V. The form of [NH2][In]([OH])([OH])<-[OH2] that is used has NH₃(In) and OH(In) in place of the named form's NH₂(In) and OH₂(In), since none was found that is clearly lower by ωB97M-V.", "ωB97M-V": -22.2, "PBE0-D3(BJ)": -13.8, "r²SCAN-D4": -21.6, "LC-ωPBE-D3(BJ)": -21.9, "CCSD(T)": -20.2, "ωB97M-V in C-PCM": -13.7}, {"member": "H₃PO₄", "note": "The form of [OH][In]([OH])(<-[OH2])[NH][In](<-[OH2])([F])[F] that is used has NH₂(In)(In) and OH(In) in place of the named form's NH(In)(In) and OH₂(In), since none was found that is clearly lower by ωB97M-V. The form of [NH2][In]([OH])([OH])<-[OH2] that is used has NH₃(In) and OH(In) in place of the named form's NH₂(In) and OH₂(In), since none was found that is clearly lower by ωB97M-V.", "ωB97M-V": -24.7, "PBE0-D3(BJ)": -20.0, "r²SCAN-D4": -23.3, "LC-ωPBE-D3(BJ)": -24.8, "CCSD(T)": -26.5, "ωB97M-V in C-PCM": -21.7}, {"member": "HCl", "note": "The form of [OH][In]([OH])(<-[OH2])[NH][In](<-[OH2])([F])[F] that is used has NH₂(In)(In) and OH(In) in place of the named form's NH(In)(In) and OH₂(In), since none was found that is clearly lower by ωB97M-V. The form of [NH2][In]([OH])([OH])<-[OH2] that is used has NH₃(In) and OH(In) in place of the named form's NH₂(In) and OH₂(In), since none was found that is clearly lower by ωB97M-V.", "ωB97M-V": -70.4, "PBE0-D3(BJ)": -66.9, "r²SCAN-D4": -68.4, "LC-ωPBE-D3(BJ)": -65.3, "CCSD(T)": -70.6, "ωB97M-V in C-PCM": -65.3}, {"member": "H₂O₂, keeping its O–O bond", "note": "The form of [OH][In]([OH])(<-[OH2])[NH][In](<-[OH2])([F])[F] that is used has NH₂(In)(In) and OH(In) in place of the named form's NH(In)(In) and OH₂(In), since none was found that is clearly lower by ωB97M-V. The form of [NH2][In]([OH])([OH])<-[OH2] that is used has NH₃(In) and OH(In) in place of the named form's NH₂(In) and OH₂(In), since none was found that is clearly lower by ωB97M-V.", "ωB97M-V": 24.3, "PBE0-D3(BJ)": 30.9, "r²SCAN-D4": 21.7, "LC-ωPBE-D3(BJ)": 28.4, "CCSD(T)": 23.0, "ωB97M-V in C-PCM": 30.2}], "agreement": {"margin": 4.0, "all methods": {"on_each_member's_sign": {"agree": 5, "disagree": 0}, "on_each_pair's_order": {"agree": 9, "disagree": 0, "too_close_to_tell": 1}}, "PBE0-D3(BJ) against ωB97M-V": {"on_each_member's_sign": {"agree": 5, "disagree": 0}, "on_each_pair's_order": {"agree": 9, "disagree": 0, "too_close_to_tell": 1}, "mean_difference": 6.02, "mean_absolute_difference_as_percent_of_the_mean_size": 19.7, "mean_absolute_difference_in_changes_between_members_as_percent_of_their_mean_size": 5.3}, "r²SCAN-D4 against ωB97M-V": {"on_each_member's_sign": {"agree": 5, "disagree": 0}, "on_each_pair's_order": {"agree": 9, "disagree": 0, "too_close_to_tell": 1}, "mean_difference": 0.5, "mean_absolute_difference_as_percent_of_the_mean_size": 5.0, "mean_absolute_difference_in_changes_between_members_as_percent_of_their_mean_size": 4.4}, "LC-ωPBE-D3(BJ) against ωB97M-V": {"on_each_member's_sign": {"agree": 5, "disagree": 0}, "on_each_pair's_order": {"agree": 9, "disagree": 0, "too_close_to_tell": 1}, "mean_difference": 2.52, "mean_absolute_difference_as_percent_of_the_mean_size": 8.4, "mean_absolute_difference_in_changes_between_members_as_percent_of_their_mean_size": 6.3}, "CCSD(T) against ωB97M-V": {"on_each_member's_sign": {"agree": 5, "disagree": 0}, "on_each_pair's_order": {"agree": 9, "disagree": 0, "too_close_to_tell": 1}, "mean_difference": -0.44, "mean_absolute_difference_as_percent_of_the_mean_size": 4.1, "mean_absolute_difference_in_changes_between_members_as_percent_of_their_mean_size": 3.9}, "ωB97M-V in C-PCM against ωB97M-V": {"on_each_member's_sign": {"agree": 5, "disagree": 0}, "on_each_pair's_order": {"agree": 9, "disagree": 0, "too_close_to_tell": 1}, "mean_difference": 5.2, "mean_absolute_difference_as_percent_of_the_mean_size": 17.0, "mean_absolute_difference_in_changes_between_members_as_percent_of_their_mean_size": 5.9}}}]}